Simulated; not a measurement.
{"formula": "RhBr3", "space_group": "C2/m", "property": "phonon spectrum", "method": {"name": "harmonic phonons by finite displacements in r²SCAN+rVV10", "program": "The DFT code for the forces and phonopy 4.13 for the interpolation, with our own scripts for the force constants and sums", "known_error": "In our tests of r²SCAN on insulators without moments, the highest optical frequency at Γ, without any longitudinal shift, was typically 1.3% from the measured one (91 crystals) and the entropy at 298 K 1.2% (62), with nine in ten within about 6 and 4%, but one soft polar mode was 30% too low."}, "notes": ["The force constants are from frozen waves at 6 distinct wavevectors, on a superlattice that is at least 12 Å across.", "The LO–TO splitting is from Born charges and ε∞ found by perturbation theory with r²SCAN.", "The optical frequencies at Γ are without the shift of the longitudinal modes.", "The sums over the modes are given whether or not the crystal survives to each temperature, and leave out anharmonicity and thermal expansion.", "An instability between the calculated wavevectors could be missed, as could a weak one to a uniform strain.", "The Debye temperature is that of a Debye spectrum with the same mean frequency, and can lie far from the usual one, which rests on the sound waves.", "The dispersion's lines are in the reciprocal axes of the conventional cell, and run from Γ up to the wave that doubles the primitive cell. A point with * is interpolated, which is least sure for the lowest branches, and can make a real mode imaginary. At ζ = 0 the longitudinal modes have their shift for that direction.", "Wavevectors q are in the reciprocal axes of the conventional cell. After ≡ comes the shortest equivalent one.", "The remaining notes are on the crystal's structure and ground state.", "In our tests on compounds of Rh, Ir, Pd, Pt or Au with oxygen or a halogen, the gap in r²SCAN+rVV10 was typically 30 to 50% narrower than HSE06's, which may itself be too wide."], "caution": "Some of these results are doubtful; see the notes after them.", "structure": {"cell": {"a": 6.297, "b": 10.908, "c": 6.337, "beta": 108.15}, "sites": [["Rh", "4g", 0, 0.1666, 0], ["Br", "4i", 0.2235, 0, 0.2348], ["Br", "8j", 0.2472, 0.3254, 0.2325]], "relaxed_in": "r²SCAN+rVV10", "starting_structure": "a calculated one from the Materials Project"}, "values": {"has_imaginary_modes": false, "highest_frequency_cm-1": 260, "optical_frequencies_at_gamma_cm-1": [78, 80, 81, 108, 112, 113, 117, 144, 144, 175, 176, 177, 178, 196, 200, 233, 243, 244, 249, 250, 258], "highest_longitudinal_frequency_at_gamma_cm-1": 259, "frequencies_at_zone_boundary_cm-1": {"q = (0, 0, 1/2)": [19, 20, 43, 78, 80, 84, 111, 112, 113, 113, 144, 145, 174, 175, 178, 178, 196, 196, 233, 243, 244, 249, 251, 260], "q = (1, 0, 0) ≡ (0, 1, 0)": [35, 51, 54, 78, 86, 92, 100, 102, 105, 108, 131, 149, 176, 177, 177, 179, 196, 197, 241, 244, 246, 251, 254, 254], "q = (1/2, 1/2, 0)": [39, 51, 54, 80, 87, 93, 100, 102, 104, 109, 129, 145, 176, 178, 180, 181, 196, 197, 240, 244, 246, 249, 249, 254], "q = (1/2, 1/2, 1/2)": [41, 52, 53, 74, 88, 93, 97, 100, 102, 110, 129, 149, 174, 177, 178, 182, 195, 198, 241, 244, 248, 248, 252, 254], "q = (1, 0, 1/2) ≡ (0, 1, 1/2)": [46, 50, 56, 77, 89, 94, 98, 99, 103, 111, 126, 144, 174, 178, 180, 184, 195, 197, 241, 244, 245, 248, 250, 251]}, "dispersion_cm-1": {"(ζ, 0, 0)": {"ζ = 0": [0, 0, 0, 78, 80, 81, 111, 112, 113, 117, 144, 145, 175, 176, 177, 178, 196, 200, 233, 243, 244, 250, 256, 258], "ζ = 1/4*": [18, 26, 45, 79, 79, 83, 98, 107, 118, 122, 136, 142, 176, 177, 177, 180, 195, 199, 236, 244, 246, 248, 254, 256], "ζ = 1/2*": [40, 49, 67, 69, 80, 93, 94, 101, 103, 122, 135, 140, 174, 179, 180, 181, 196, 197, 240, 244, 246, 249, 249, 254], "ζ = 3/4*": [47, 52, 63, 75, 80, 80, 97, 101, 103, 126, 133, 141, 173, 178, 179, 181, 196, 197, 241, 243, 246, 250, 252, 254], "ζ = 1": [35, 51, 54, 78, 86, 92, 100, 102, 105, 108, 131, 149, 176, 177, 177, 179, 196, 197, 241, 244, 246, 251, 254, 254]}, "(0, ζ, 0)": {"ζ = 0": [0, 0, 0, 78, 80, 81, 109, 113, 114, 117, 144, 145, 175, 176, 177, 178, 196, 200, 233, 243, 244, 249, 257, 258], "ζ = 1/4*": [9, 16, 27, 77, 80, 82, 100, 112, 119, 119, 141, 145, 175, 176, 177, 179, 195, 200, 234, 244, 245, 250, 257, 257], "ζ = 1/2*": [21, 29, 52, 75, 81, 81, 95, 109, 119, 121, 135, 146, 175, 175, 177, 179, 195, 199, 236, 244, 247, 251, 253, 256], "ζ = 3/4*": [31, 39, 66, 72, 82, 83, 97, 106, 113, 114, 132, 148, 175, 176, 178, 179, 195, 198, 239, 244, 248, 250, 253, 255], "ζ = 1": [35, 51, 54, 78, 86, 92, 100, 102, 105, 108, 131, 149, 176, 177, 177, 179, 196, 197, 241, 244, 246, 251, 254, 254]}, "(0, 0, ζ)": {"ζ = 0": [0, 0, 0, 78, 80, 83, 109, 112, 113, 117, 144, 145, 175, 176, 177, 178, 196, 200, 233, 243, 244, 249, 250, 259], "ζ = 1/8*": [7, 8, 16, 78, 79, 84, 109, 111, 114, 116, 144, 144, 175, 175, 178, 178, 196, 199, 233, 243, 243, 249, 250, 259], "ζ = 1/4*": [14, 14, 30, 78, 79, 85, 109, 110, 115, 116, 144, 144, 174, 175, 178, 179, 196, 198, 233, 243, 244, 249, 250, 260], "ζ = 3/8*": [18, 19, 39, 78, 79, 84, 110, 110, 114, 114, 144, 145, 174, 175, 178, 179, 196, 197, 233, 243, 244, 249, 251, 260], "ζ = 1/2": [19, 20, 43, 78, 80, 84, 111, 112, 113, 113, 144, 145, 174, 175, 178, 178, 196, 196, 233, 243, 244, 249, 251, 260]}}, "density_of_states": {"bin_width_cm-1": 20, "percent_of_modes": [1, 4, 6, 8, 11, 10, 6, 4, 13, 12, 0, 3, 22, 0]}, "mean_frequency_cm-1": 153, "mean_frequency_by_element_cm-1": {"Rh": 197, "Br": 138}, "debye_temperature_of_the_mean_frequency_K": 293, "widest_gap_cm-1": 33, "branch_groups": [{"branches": 12, "range_cm-1": [0, 149], "kinetic_energy_percent": {"Br": 85, "Rh": 15}}, {"branches": 4, "range_cm-1": [171, 184], "kinetic_energy_percent": {"Br": 100}}, {"branches": 2, "range_cm-1": [194, 200], "kinetic_energy_percent": {"Br": 100}}, {"branches": 6, "range_cm-1": [233, 260], "kinetic_energy_percent": {"Rh": 69, "Br": 31}}], "zero_point_energy_meV_per_atom": 28.4, "vibrational_free_energy_meV_per_atom": {"50 K": 28, "100 K": 23, "200 K": 1, "298 K": -32, "600 K": -177, "1000 K": -428}, "vibrational_entropy_J_per_K_mol_atoms": {"50 K": 5.1, "100 K": 13.9, "200 K": 27.6, "298 K": 36.8, "600 K": 53.7, "1000 K": 66.4}, "isochoric_heat_capacity_J_per_K_mol_atoms": {"50 K": 8.5, "100 K": 16.7, "200 K": 22.2, "298 K": 23.6, "600 K": 24.6, "1000 K": 24.8}, "isochoric_specific_heat_at_298_K_J_per_g_K": 0.276, "mean_on_site_force_constant_N_per_m": {"Rh": 273, "Br": 108}, "rms_displacement_along_one_axis_at_298_K_Å": {"Rh": 0.1, "Br": 0.121}, "rms_displacement_along_one_axis_at_0_K_Å": {"Rh": 0.036, "Br": 0.046}, "rms_displacement_by_axis_at_298_K_Å": {"Rh": {"a": 0.091, "b": 0.093, "c": 0.111}, "Br": {"a": 0.116, "b": 0.117, "c": 0.128}}}, "ground_state": {"method": "r²SCAN+rVV10", "program": "dft", "energy_above_hull_meV_per_atom": 0, "magnetic_order": "none"}, "notes_on_the_results": {"notes": ["The zone's boundary is listed only where a wave doubles the cell. The softest mode there has 70% of its kinetic energy on Br and 30% on Rh, and moves the atoms mostly along b.", "The displacements are rough, since they rest on long waves that slide layers, chains or molecules past one another."]}, "run_times": {"this_property": ["r²SCAN+rVV10 single point (8 atoms, 192 k-points): 19 s on 4 vCPUs (AMD EPYC).", "r²SCAN+rVV10 single point, 59 runs: from 7 s (8 atoms, 192 k-points) to 20 s (16 atoms, 96 k-points) on 16 vCPUs (AMD EPYC), summing to 13 min.", "r²SCAN DFPT permittivity and Born charges with their ground state (8 atoms, 80 k-points, further k-points of its own for the field's response): 17 s on 16 vCPUs (AMD EPYC).", "phonopy, phonon spectrum and thermal properties from given force constants (8 atoms): 4 s on 4 vCPUs (AMD EPYC).", "phonopy, phonon density of states from given force constants (8 atoms): 3 s on 4 vCPUs (AMD EPYC).", "phonopy, phonon dispersion from given force constants (8 atoms): 2 s on 4 vCPUs (AMD EPYC).", "Together these used 3.6 vCPU-hours."]}}